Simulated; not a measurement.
{"fragment": "MoF6", "formula": "MoF6", "face": "Mo(321)", "about": "Part of a network of reactions for the thermal atomic layer deposition of Mo on itself. The slab was cut from the crystal at rev-vdW-DF2's lattice (a = 3.149 Å), and is 8.2 Å thick, with its lowest 45% of atoms held. It has narrow (110) terraces, between close-packed steps. In rev-vdW-DF2's tests of this slab with Cl, CO and an adatom, a finer k-mesh than the energies' moved an energy of adsorption by up to 0.02 eV (0.9%), a wider cell (where the site was the same) by 0.010 eV (0.5%), and more held layers by 0.007 eV (0.4%), where the percentages are of those energies' mean size.", "method": "Plane-wave PAW DFT. rev-vdW-DF2 made the structures and vibrations, from starts that learned potentials proposed, and r²SCAN+rVV10, optB88-vdW and RPBE are single points on those structures. optB88-vdW is close kin to rev-vdW-DF2, so their agreement shows little, and RPBE has no dispersion, so it binds large fragments too weakly. A star marks what is adsorbed. Each fragment is alone in its cell on a clean face, where a film that grows is crowded and rough. Energies are electronic, with no zero-point energy unless they say so. The slab is Mo66, with its lowest 30 atoms held, in a cell of 1.11 nm² by 25 Å, with a dipole correction. Its k-mesh is 2×2 shifted for structures and 3×3 for energies, which are extrapolated from a Gaussian smearing of 0.2 eV. Each energy had a search for lower electronic states. rev-vdW-DF2's also tested for a magnet, and the other methods have spin only where it found one. Free molecules and solids were relaxed in rev-vdW-DF2 too, in cells and meshes of their own, and each method has one cutoff for them and the slab. Atoms count as bonded within 1.22 times the sum of their covalent radii plus 0.1 Å, and hollows of different stacking aren't told apart. Wavenumbers are with the slab held still, so by the reduced mass the stretch of a bond to one of its atoms is too low, by up to about half where that atom is much the lighter.", "search": "The learned potential PET-MAD relaxed 112 starts, which were made by bringing the free molecule down onto the face, and as that could put its centre on the slab, 72 more that were docked. It then tried 96 changes to the lowest. Another learned potential relaxed 144 more starts. DFT relaxed 4 of the proposed structures.", "known_errors": ["Against 9 binding energies of H, O and small molecules on Ru, Rh and Ir, derived from measurements, the mean absolute error was 0.33 eV (29% of the mean size) in rev-vdW-DF2, 0.49 (43%) in r²SCAN+rVV10, 0.33 (29%) in optB88-vdW and 0.29 (25%) in RPBE. In rev-vdW-DF2, all of them were too strong. RPBE's error is mostly that of NH₃ and two alkanes, which it binds too weakly or not at all. In rev-vdW-DF2, 7 differences between them of over 0.2 eV (0.61 on average) were 25% off, and 100% had the right sign. So rev-vdW-DF2 missed our pass mark (0.2 eV and 25%, with differences under 50% off and 85% right in sign). Trends between faces are barely tested. No measured case had a halogen, a precursor or a large ligand, or was on Mo or a compound.", "In all 26 whole reactions that were checked against tabulated enthalpies (of metal halides, carbonyls and RuO₄), all four methods put the way from the gaseous precursor to the film too far uphill, by a mean 1.6 to 1.9 eV a molecule (47% to 57% of the mean size). Their spread doesn't show this error, and how it's shared among the steps is unknown.", "A random 75 early fragments were searched again, about three times as hard and from another seed. In rev-vdW-DF2 that found a state over 0.1 eV lower (3% of a mean formation energy) in 6 of them, by at most 0.8 eV. The larger ones among them had had about 50 to 65 starts on PET-MAD, where later ones have 112."], "first_starts_that_became_something_else_on_PET-MAD": {"MoF4* + 2 F*": 18, "MoF3* + 3 F*": 3, "MoF2* + 4 F*": 2, "MoF5* + F*": 1}, "run_times": ["a search for a fragment's poses with the learned potential PET-MAD (73 atoms): 2,243 s on 16 vCPUs (Intel Xeon).", "relaxations with a learned potential, and not DFT (73 atoms): 15 s on one shared H100.", "rev-vdW-DF2 relaxation of a slab, 5 runs (66 to 73 atoms): 29 to 713 s each on 16 vCPUs (AMD EPYC, Intel Xeon).", "rev-vdW-DF2 single point on a slab, with a search for lower electronic states, 2 runs (66 atoms): 16 to 300 s each on 16 vCPUs (AMD EPYC).", "r²SCAN+rVV10 single point on a slab, with a search for lower electronic states (66 atoms): 117 s on 16 vCPUs (AMD EPYC).", "optB88-vdW single point on a slab, with a search for lower electronic states (66 atoms): 36 s on 16 vCPUs (AMD EPYC).", "RPBE single point on a slab, with a search for lower electronic states (66 atoms): 34 s on 16 vCPUs (AMD EPYC)."]}